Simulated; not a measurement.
{"formula": "Sc8MnZn2", "space_group": "C2/m", "property": "Bader charges", "method": {"name": "r²SCAN, with Bader's analysis of the density", "program": "our DFT code", "known_error": "In our tests on over 100 crystals, our DFT code's and VASP's mean charges of an element differed by 0.01 e in the median, and by about 0.3 e at most, in perchlorates, where our DFT code's match a calculation with all the electrons."}, "notes": ["Sites are numbered by element in the order of the structure's list, and are given only where an element's atoms differ by 0.05 e or more.", "A Bader charge is not an oxidation state: in a salt it's usually smaller, and in an alloy it also counts how the atoms share the space.", "Our own script averages the atoms' charges, and gives any maximum of the density on a bond between two like atoms of a non-metal or metalloid to those atoms.", "Electrons between the atoms, as in an electride, count as an atom's unless the density has a maximum there.", "The remaining notes are on the crystal's structure and ground state.", "r²SCAN can give a metal moments that are too large, or that the real one lacks, and can choose the wrong order."], "structure": {"cell": {"a": 16.041, "b": 4.83, "c": 6.49, "beta": 110.33}, "sites": [["Sc", "4i", 0.0934, 0, 0.4545], ["Sc", "4i", 0.1666, 0, 0.9629], ["Sc", "4i", 0.3097, 0, 0.7103], ["Sc", "4i", 0.4754, 0, 0.2239], ["Mn", "2a", 0, 0, 0], ["Zn", "4i", 0.3182, 0, 0.3038]], "relaxed_in": "r²SCAN", "starting_structure": "a calculated one from the Alexandria database"}, "values": {"mean_charges_e": {"Sc": 1.11, "Mn": -3.44, "Zn": -2.72}, "charges_of_unlike_sites_e": {"Sc1": 1.0, "Sc2": 1.17, "Sc3": 1.16, "Sc4": 1.12}, "mean_basin_volumes_Å3": {"Sc": 15.4, "Mn": 41.9, "Zn": 35.2}}, "ground_state": {"method": "r²SCAN", "program": "our DFT code", "energy_above_hull_meV_per_atom": 61, "magnetic_order": "antiferromagnetic"}, "run_times": {"this_property": ["Our DFT code, r²SCAN single point with Bader charges (22 atoms, 216 k-points, spin-polarised): 3.2 min on 16 vCPUs (AMD EPYC)."]}}